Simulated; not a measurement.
{"formula": "Rb4AuBrCl2", "space_group": "I4/mmm", "property": "band gap", "method": {"name": "HSE06, without phonons or spin–orbit coupling, but for the values that name the coupling", "program": "dft"}, "notes": ["The change that spin–orbit coupling makes to the gap is from HSE06 made self-consistent with it.", "Coordinates of k are in the reciprocal axes of the conventional cell."], "structure": {"cell": {"a": 6.704, "c": 13.417}, "sites": [["Rb", "4c", 0, 0.5, 0], ["Rb", "4e", 0, 0, 0.2506], ["Au", "2a", 0, 0, 0], ["Br", "2b", 0, 0, 0.5], ["Cl", "4d", 0, 0.5, 0.25]], "relaxed_in": "r²SCAN+rVV10", "starting_structure": "a calculated one from the Alexandria database"}, "values": {"band_gap_eV": 4.22, "gap_type": "indirect", "valence_top_at": "zone-boundary point k = (0.5, 0.5, 0.5)", "conduction_bottom_at": "zone-boundary point k = (0.5, 0, 0.5)", "least_direct_gap_eV": 4.37, "least_direct_gap_at": "zone-boundary point k = (0.5, 0.5, 0)", "band_gap_with_spin_orbit_eV": 4.12, "gap_type_with_spin_orbit": "direct, or nearly so", "least_direct_gap_with_spin_orbit_eV": 4.12}, "ground_state": {"method": "r²SCAN+rVV10", "program": "dft", "energy_above_hull_meV_per_atom": 45, "band_gap_eV": 3.95, "band_gap_with_spin_orbit_eV": 3.79, "magnetic_order": "none"}, "notes_on_the_results": {"on_the_method": {"known_error": "In our tests on ten ionic halides to which it gave 4 to 6 eV, HSE06 was 1.1 to 2.6 eV narrower than the measured band gap."}}, "run_times": {"this_property": ["HSE06 single point with band energies, 2 runs (8 atoms, 16 k-points): 7 s (bands at 3 k-points) and 11 s (bands at 2 k-points) on 16 vCPUs (Intel Xeon).", "HSE06+SOC single point with band energies (8 atoms, 16 k-points, bands at 2 k-points): 27 s on 16 vCPUs (AMD EPYC).", "Together these used 12 vCPU-minutes."]}}